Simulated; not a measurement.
{"formula": "ZrTi5Zn4", "space_group": "P4/mmm", "property": "orbital make-up of the electronic states", "method": {"name": "r²SCAN, with Löwdin's projections of the states", "program": "our DFT code", "known_error": "In our tests on 61 crystals, our DFT code and VASP agreed within 0.05 eV on a centre and 1 point on a share nine times in ten, but another choice of orbitals often changes a share by 10 to 60% of itself, and typically moves a centre by 0.1 eV, or by 0.3 for an early metal's d and 0.7 for a metal's p."}, "notes": ["Our DFT code projects the states on free atoms' orbitals, made orthogonal by Löwdin's method, and our own script averages over energy, so counts and shares are approximate.", "A shell's centre is the mean energy of the middle 80% of its filled states, over all its element's atoms, and its marks are the means around their 10% and 90% points. Its count includes its share of the bonds, so a formally empty shell has one too.", "In our tests against measurement (in arXiv:1505.05245 and arXiv:2007.11150), r²SCAN put the d states of Zn and Cd 1.6 to 3.2 eV too high.", "Energies are from the Fermi level, and states are counted down to −17 eV. A shell may have gaps between its marks, so its centre is a mean and needn't be a level. Weight in a distant band can pull a mark far out, and the centre too.", "Densities of states are of both spins, and are converged to about 5%, except beside narrow peaks and in dips. Those at the Fermi level are averaged over about 0.1 eV, so beside a steep edge they take in its tail.", "The rest of the states lies in shells that aren't named, such as most elements' outer s, or in no orbital, as between the atoms. Most metals' empty p shells aren't projected on, so their neighbours' counts and shares take in part of that weight."], "values": {"filled_shells": {"Zr 4d": {"electrons_per_atom": 3.3, "centre_eV": -1.48, "lower_mark_eV": -2.7, "upper_mark_eV": -0.5}, "Ti 3d": {"electrons_per_atom": 3.1, "centre_eV": -1.33, "lower_mark_eV": -4.1, "upper_mark_eV": -0.3}, "Zn 3d": {"electrons_per_atom": 9.9, "centre_eV": -7.32, "lower_mark_eV": -7.5, "upper_mark_eV": -7.1}}, "states_at_the_fermi_level_per_eV_per_atom": 0.53, "mean_states_per_eV_per_atom_in_ranges_from_the_fermi_level": {"−1.5 to 0 eV": 0.94, "−0.3 to 0 eV": 0.7, "0 to 0.3 eV": 0.69, "0 to 1.5 eV": 1.13}, "shares_at_the_fermi_level_percent": {"Ti 3d": 74, "Zr 4d": 10, "Zn 3d": 1, "the rest": 15}, "states_at_the_fermi_level_per_eV_per_atom_of_its_element": {"Zr 4d": 0.53, "Ti 3d": 0.78, "Zn 3d": 0.009}}, "structure": {"cell": {"a": 3.112, "c": 16.809}, "sites": [["Zr", "1a", 0, 0, 0], ["Ti", "1d", 0.5, 0.5, 0.5], ["Ti", "2h", 0.5, 0.5, 0.1232], ["Ti", "2h", 0.5, 0.5, 0.3132], ["Zn", "2g", 0, 0, 0.2188], ["Zn", "2g", 0, 0, 0.4069]], "relaxed_in": "r²SCAN", "starting_structure": "a calculated one from the Alexandria database"}, "ground_state": {"method": "r²SCAN", "program": "our DFT code", "energy_above_hull_meV_per_atom": 61, "magnetic_order": "none"}, "notes_on_the_results": {"notes": ["Within 1.5 eV of the Fermi level the density of states, per eV and atom and averaged over about 0.1 eV, is highest (1.61) at +1.20 eV. Within 1.5 eV of the Fermi level it is lowest (0.53) at the Fermi level."]}, "run_times": {"this_property": ["Our DFT code, r²SCAN single point with density of states (10 atoms, 363 k-points, 1,764-point k-mesh for the density of states): 18 s on 16 vCPUs (AMD EPYC)."]}}